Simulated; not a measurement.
{"formula": "NbMoB", "space_group": "Cmcm", "property": "orbital make-up of the electronic states", "method": {"name": "r²SCAN, with Löwdin's projections of the states", "program": "our DFT code", "known_error": "In our tests on 61 crystals, our DFT code and VASP agreed within 0.05 eV on a centre and 1 point on a share nine times in ten, but another choice of orbitals often changes a share by 10 to 60% of itself, and typically moves a centre by 0.1 eV, or by 0.3 for an early metal's d and 0.7 for a metal's p."}, "notes": ["Our DFT code projects the states on free atoms' orbitals, made orthogonal by Löwdin's method, and our own script averages over energy, so counts and shares are approximate.", "A shell's centre is the mean energy of the middle 80% of its filled states, over all its element's atoms, and its marks are the means around their 10% and 90% points. Its count includes its share of the bonds, so a formally empty shell has one too.", "Energies are from the Fermi level, and states are counted down to −17 eV. A shell may have gaps between its marks, so its centre is a mean and needn't be a level. Weight in a distant band can pull a mark far out, and the centre too.", "Densities of states are of both spins, and are converged to about 5%, except beside narrow peaks and in dips. Those at the Fermi level are averaged over about 0.1 eV, so beside a steep edge they take in its tail.", "The rest of the states lies in shells that aren't named, such as most elements' outer s, or in no orbital, as between the atoms. Most metals' empty p shells aren't projected on, so their neighbours' counts and shares take in part of that weight."], "structure": {"cell": {"a": 3.256, "b": 14.957, "c": 3.169}, "sites": [["Nb", "4c", 0, 0.0865, 0.25], ["Mo", "4c", 0, 0.2988, 0.25], ["B", "4c", 0, 0.4661, 0.25]], "relaxed_in": "r²SCAN", "starting_structure": "a calculated one from the Alexandria database"}, "values": {"filled_shells": {"Nb 4d": {"electrons_per_atom": 4.1, "centre_eV": -3.1, "lower_mark_eV": -6.8, "upper_mark_eV": -0.9}, "Mo 4d": {"electrons_per_atom": 5.1, "centre_eV": -2.6, "lower_mark_eV": -4.4, "upper_mark_eV": -1.0}, "B 2p": {"electrons_per_atom": 2.5, "centre_eV": -4.39, "lower_mark_eV": -8.3, "upper_mark_eV": -1.8}}, "states_at_the_fermi_level_per_eV_per_atom": 0.38, "mean_states_per_eV_per_atom_in_ranges_from_the_fermi_level": {"−1.5 to 0 eV": 0.5, "−0.3 to 0 eV": 0.33, "0 to 0.3 eV": 0.36, "0 to 1.5 eV": 0.48}, "shares_at_the_fermi_level_percent": {"Nb 4d": 44, "Mo 4d": 43, "B 2p": 8, "the rest": 6}, "states_at_the_fermi_level_per_eV_per_atom_of_its_element": {"Nb 4d": 0.49, "Mo 4d": 0.48, "B 2p": 0.085}}, "ground_state": {"method": "r²SCAN", "program": "our DFT code", "energy_above_hull_meV_per_atom": 42, "magnetic_order": "none"}, "notes_on_the_results": {"notes": ["Within 1.5 eV of the Fermi level the density of states, per eV and atom and averaged over about 0.1 eV, is highest (0.75) at −1.45 eV. Within 1.5 eV of the Fermi level it is lowest (0.27) at −0.35 eV."]}, "run_times": {"this_property": ["Our DFT code, r²SCAN single point with density of states (6 atoms, 11×11×11 k-mesh, 21×21×21 k-mesh for the density of states): 21 s on 16 vCPUs (AMD EPYC)."]}}